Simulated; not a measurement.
{"formula": "AuSb5", "space_group": "C2/m", "property": "optical response and colour of a metal", "method": {"name": "r²SCAN+rVV10", "program": "dft", "known_error": "In our tests on 21 metals, its reflectance near 633 nm missed the measured one by 4 percentage points in the median, but by 19 to 28 in copper, TiN and AuAl₂, and in an earlier test by 38 in VN."}, "notes": ["The spectrum is that of independent particles, without local fields or spin–orbit coupling. The free electrons' damping isn't calculated, but taken as 0.1 eV. The transitions between bands are smeared by 0.1 eV, and their lifetimes, which would smooth peaks and dips, are left out.", "A reflectance is a flat surface's at normal incidence, and the colour is that of its mirror reflection in daylight. They and ε are means over polarisations. The film is free-standing and has that mean ε, and the sunlight is AM1.5G. The sphere is far smaller than the wavelength, and a value for a range is a mean over photon energy.", "The lowest plasmon is taken as the first energy at which ε₁ rises through zero with an ε₂ under 2, or under 5 if that zero is sharp. The strongest peak of energy loss can lie far higher. Over 8 eV ε₁ often grazes zero, so the plasmon can be many eV wide, and another zero could have counted. Its energy hasn't been tested against measurement."], "values": {"unscreened_plasma_energy_of_free_electrons_eV": 7.65, "least_unscreened_plasma_energy_over_polarisations_eV": 6.77, "polarisation_of_plasmon_and_onset": "in the direction in which the crystal conducts best", "lowest_plasmon_eV": 15.53, "interband_onset_eV": null, "reflectance_percent": {"450 nm": 84, "550 nm": 86, "633 nm": 86, "650 nm": 87}, "permittivity_at_633_nm": {"ε1": -36, "ε2": 18}, "interband_ε2": {"0.5 eV": 141, "0.75 eV": 118, "1 eV": 99, "1.25 eV": 56, "1.5 eV": 36, "2 eV": 17, "3 eV": 6.0, "5 eV": 2.5}, "plasmonic_quality_−ε1/ε2_at_633_nm": 1.9, "colour_CIELAB": {"L*": 94, "a*": 0, "b*": 1, "C*": 1}, "sunlight_absorbed_by_an_opaque_piece_percent": 13, "daylight_through_a_10_nm_film_percent": 16, "width_of_hyperbolic_range_eV": 0.0, "absorption_of_a_small_sphere_in_water_um2_per_um3": {"400 to 700 nm": 5.8, "700 to 1350 nm": 1.1}, "mean_interband_ε2_from_800_to_2500_nm": 89}, "structure": {"cell": {"a": 12.714, "b": 4.236, "c": 7.309, "beta": 125.41}, "sites": [["Au", "2a", 0, 0, 0], ["Sb", "2d", 0, 0.5, 0.5], ["Sb", "4i", 0.1533, 0, 0.4579], ["Sb", "4i", 0.3342, 0, 0.9963]], "relaxed_in": "r²SCAN+rVV10", "starting_structure": "a calculated one from the Alexandria database"}, "ground_state": {"method": "r²SCAN+rVV10", "program": "dft", "energy_above_hull_meV_per_atom": 51, "magnetic_order": "none"}, "notes_on_the_results": {"notes": ["The free electrons' plasma energy is 7.65 eV (8.1 along b, 8.0 at 5° from a and 6.8 nearly perpendicular to the ab plane). The plasmon is given for light polarised in the direction in which the crystal conducts best. With the transitions between bands, the lowest plasmon lies at 15.53 eV, where that polarisation's ε₁ rises through zero and ε₂, with the free electrons' part, is 0.42.", "Up to 8 eV, the mean ε₂ of the transitions between bands has a local peak of 4.8 at 5.9 eV. For light polarised in the direction in which the crystal conducts best, the ε₂ of the transitions between bands is already over 1 at 0.3 eV, the lowest energy that is looked at, so no onset is given. A clear window, in which it stays under 1 just above the plasmon, is looked for only where the plasmon lies under 5 eV.", "At 633 nm, depending on the polarisation, the reflectance runs from 84 to 88%, a contrast of 4 points.", "Between 0.5 and 5 eV, a small sphere of it in water absorbs with its most prominent peak at 4.72 eV, where its cross-section for each volume is 242 μm² per μm³ and ε is −3.5 + 1.8i for the polarisation that absorbs most. The sphere's plasmon needs ε₁ near −3.5 and a small ε₂."]}, "run_times": {"this_property": ["r²SCAN+rVV10 single point with independent-particle optics (6 atoms, 360 k-points, 94 bands, k·p interpolation between the k-points): 2.3 min on 4 vCPUs (AMD EPYC)."]}}